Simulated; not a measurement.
{"formula": "Ag2MgGeO4", "space_group": "I-4", "property": "point defect", "of": {"defect": "Nd on Ag's site", "site": ["Ag", "2c", 0, 0.5, 0.25]}, "method": {"name": "HSE06 supercell at one k-point, with the atoms held where r²SCAN left them after a search in PBEsol, and corrected for its size, with the 4f electrons of Nd held in the core, as many as Nd³⁺ has", "program": "VASP 6.6.1, with our DFT code for the band gap and the permittivities, and pydefect 0.10.1 for the correction", "known_error": "This sort of defect wasn't checked systematically, but donors' levels deeper than 0.1 eV were 0.3 eV from measured ones on average, and anion vacancies' 0.5 eV; any level at which the 4f shell of Nd gains or loses an electron is missing, and so is any charge that needs one."}, "notes": ["Charges from +2 to 0 were calculated, in a supercell of 64 atoms whose images lie 10.1 Å apart. There, at one mean-value k-point, away from Γ, VASP relaxed nine defect structures with PBEsol, and then, with r²SCAN, the best at each charge that the defect held. A relaxation stops, often at its first step in the second functional, once it is predicted to gain under 4 meV more in the first or 8 meV in the second, and that gain is counted. One that runs out of steps may have up to 50 meV left. The size correction (after Kumagai and Oba) uses a static permittivity of 8.4 to 12.4 by axis. Of two sites it is on the one that is lowest at a charge of +2, by 0.03 eV in PBEsol. Its other charges were started only there, and on another site its levels may differ.", "Only the nearest neighbours are listed, so longer bonds may be left out.", "A shallow level's depth isn't the hybrid's own, since the model takes its mass and permittivity from the study in r²SCAN.", "The remaining notes are on the crystal's structure and ground state.", "r²SCAN puts Cu's and Ag's filled d levels too high, so such a compound's gap is typically 0.8 to 1.5 eV too narrow, and can close."], "caution": "Some of these results are doubtful; see the notes after them.", "values": {"host_band_gap_eV": 1.98, "stable_charges": [2, 1, 0], "further_charges_may_be_stable": true, "transition_levels": [{"charges": "+2/+1", "above_valence_band_eV": 1.79, "below_conduction_band_eV": 0.19, "kind": "shallow donor"}, {"charges": "+1/0", "above_valence_band_eV": 1.93, "below_conduction_band_eV": 0.05, "kind": "shallow donor"}]}, "structure": {"cell": {"a": 5.054, "c": 8.599}, "sites": [["Ag", "2a", 0, 0, 0], ["Ag", "2c", 0, 0.5, 0.25], ["Mg", "2b", 0, 0, 0.5], ["Ge", "2d", 0, 0.5, 0.75], ["O", "8g", 0.1624, 0.2665, 0.6324]], "relaxed_in": "r²SCAN", "starting_structure": "a calculated one from the Alexandria database"}, "ground_state": {"method": "r²SCAN", "program": "our DFT code", "energy_above_hull_meV_per_atom": 42, "magnetic_order": "none"}, "notes_on_the_results": {"notes": ["VASP then ran HSE06 on two of the defect's structures and on the perfect cell, with the atoms held. Those are the states that were stable in r²SCAN or might become so, and the hybrid hasn't tested any other charge. The valence-band top is the perfect cell's highest level, moved by r²SCAN's step from its k-point to the true top, and the gap of 2.0 eV is HSE06's by our DFT code.", "As the Fermi level rises through the gap, the defect's charge goes from +2 to +1, then 0. (+2/+1) is shallow: no deeper state of its electron was found, and a hydrogen-like model with a calculated band mass of 0.31 free-electron masses binds it by roughly 0.19 eV. (+1/0) is shallow: no deeper state of its electron was found, and a hydrogen-like model with a calculated band mass of 0.31 free-electron masses binds it by roughly 0.047 eV. No negative state was found to be stable in the gap.", "Counting from the valence-band top, the study from r²SCAN's energies, in the same gap, has (+2/+1) shallow, about 0.19 eV from the conduction-band bottom by a hydrogen-like model; (+1/0) shallow, about 0.047 eV from the conduction-band bottom by a hydrogen-like model.", "At a charge of +2, it has 6 O at 2.32 to 2.69 Å, where Ag had 4 O at 2.40 Å, and lies 0.4 Å off the site.", "In HSE06 some of the charge is in a band at a charge of +1, so that state is left out.", "The 4f electrons of Nd are held in the core, so any band edge, level or trapping that they would bring is left out. No run was made at a negative charge, since the search stops where PBEsol shows no level of the defect's own for more electrons, so such a state isn't ruled out.", "These further numbers aren't settled. A state at a charge of +1 isn't counted, since some of the charge is in a band. If it is counted, then by HSE06's own states, at +2 and +1, (+2/+1) lies 0.12 eV inside the conduction band. The energy of so spread an electron depends on the cell. At its one k-point, the perfect crystal's lowest empty level lies 0.72 eV above the conduction-band bottom, and the electron gains up to 0.15 eV by exchange with itself."]}, "run_times": {"this_property": ["Our DFT code, r²SCAN single point (8 atoms, 75 k-points): 3 s on 4 vCPUs (AMD EPYC 9R05).", "Our DFT code, HSE06 single point with band energies (8 atoms, 128 k-points, bands at 1 k-point): 35 s on 16 vCPUs (Intel Xeon).", "Our DFT code, r²SCAN single point with band energies (8 atoms, 6×6×6 k-mesh, bands at 4 k-points): 6 s on 4 vCPUs (Intel Xeon 6975P-C).", "Our DFT code, r²SCAN DFPT Γ-point phonons, permittivity and Born charges with their ground state (8 atoms, 6×6×6 k-mesh, further k-points of its own for the field's response): 1.9 min on 4 vCPUs (AMD EPYC 9R45).", "pydefect, finite-size charge corrections, 8 runs: 2 to 3 s each on 4 vCPUs (AMD EPYC), summing to 18 s.", "Its runs, timed or not, include those on the perfect crystal, and the semilocal search for the defect's structures."]}}